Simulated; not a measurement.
{"formula": "LaCoP", "space_group": "P6_3/mmc", "property": "relaxed structure and formation energy", "method": {"name": "r²SCAN", "program": "dft", "known_error": "On magnetic metals in our tests, it missed measured formation enthalpies by 0.08 eV per atom and volumes by 2% on average. Its competing phases and elements may have used any of our builds. Put on one zero, their energies agreed within 0.13 meV per atom in nine of ten, but about one magnetic run in fifty ended in another state."}, "notes": ["A learned potential took the relaxation's first steps, and DFT finished it. No distortion of lower symmetry was looked for, except any that an order of spins or orbitals brings, so the crystal may be unstable against one.", "The hull is built from a list of measured and predicted phases of these elements, in the same method. Most of those were relaxed by a learned potential and then loosely by DFT, which in a few left the potential's cell as it was.", "In our tests the cohesive energies of 22 transition metals missed by 0.4 eV per atom on average, and a compound carries its elements' errors in proportion.", "The states at the Fermi level are averaged over about 0.1 eV.", "The formation energy is relative to double hcp La, ferromagnetic fcc Co (lower in r²SCAN than its usual form) and black P (measured enthalpies usually start from red P or else from white P, which lies higher).", "r²SCAN puts the magnetic metals Cr, Fe and Co too low in energy beside many of their compounds, so one that has been made can seem unstable, most of all where that element is among its competing phases. In our tests, the formation energies of CoSb, Co₂P, Zr₂Co, HfCo₂, FeGe, FeSi and Cr₃Si lay about 0.1 to 0.2 eV per atom above measured ones, but those of Pt's alloys with Cr or Fe (CrPt₃, FePt, FePt₃ and Fe₃Pt) lay about as far below.", "r²SCAN can give a metal moments that are too large, or that the real one lacks, and can choose the wrong order."], "caution": "Some of these results are doubtful; see the notes after them.", "values": {"formation_energy_eV_per_atom": -1.02, "energy_above_hull_meV_per_atom": 195, "cohesive_energy_eV_per_atom": 5.03, "band_gap_eV": 0.0, "states_at_fermi_level_per_eV_per_atom": 0.66, "unenhanced_sommerfeld_coefficient_mJ_per_K2_per_mol_of_atoms": 1.55, "density_g_per_cm3": 6.63, "volume_Å3_per_atom": 19.1, "magnetic_order": "antiferromagnetic", "kind_of_order_is_decided_in_this_method": false, "net_moment_μB_per_formula_unit": 0.0, "dimensions_of_bonding": 3, "is_polar": false, "nearest_neighbours_Å": {"Co–P": 2.28, "La–Co": 3.12}, "neighbours": {"La": "6 Co at 3.12 Å, 6 P at 3.12 Å and 6 La at 3.94 Å [LaP₆ octahedron, angles 78 to 102°]", "Co": "3 P at 2.28 Å and 6 La at 3.12 Å [CoP₃ trigonal plane]", "P": "3 Co at 2.28 Å and 6 La at 3.12 Å [PCo₃La₆ tricapped trigonal prism]"}, "shortest_distances_of_other_pairs_Å": {"Co–Co": 3.94}, "lowest_mixture_of_other_formulas": [{"formula": "LaP", "space_group": "Fm-3m", "share_of_atoms": 0.667, "formation_energy_eV_per_atom": -1.823, "structure_is_from": "the Materials Project"}, {"formula": "Co", "share_of_atoms": 0.333}], "energy_above_that_mixture_meV_per_atom": 195}, "structure": {"cell": {"a": 3.941, "c": 8.519}, "sites": [["La", "2a", 0, 0, 0], ["Co", "2c", "1/3", "2/3", 0.25], ["P", "2d", "1/3", "2/3", 0.75]], "relaxed_in": "r²SCAN", "before_relaxation": {"source": "a calculated one from the Alexandria database", "space_group": "P6_3/mmc", "cell": {"a": 3.948, "c": 8.44}, "sites": [["La", "2a", 0, 0, 0], ["Co", "2c", "1/3", "2/3", 0.25], ["P", "2d", "1/3", "2/3", 0.75]]}}, "notes_on_the_results": {"notes": ["Through its 6 P, La shares faces with 2 La, edges with 6 La and 6 Co, and corners with 12 La (La–P–La 137°) and 6 Co. Through its 3 P, Co shares edges with 6 La, and corners with 6 La and 6 Co (Co–P–Co 120°).", "Learned potentials relaxed some other structures of this formula and put them higher, and DFT didn't calculate them, so one may still be lower. Of those with another symmetry than this one, the nearest is in space group I4_1md, and is estimated to lie about 15 meV per atom higher.", "The relaxed crystal is itself among the listed phases, one from Alexandria.", "The magnetic order is undecided, since the lowest states are too close to rank with confidence."]}, "run_times": {"relaxation_and_ground_state": ["The learned potential PET-OMat, first guess at the structure, which DFT may not use (6 atoms): 14 s on 4 vCPUs (AMD EPYC).", "r²SCAN single point, 7 runs (6 atoms): from 7 s (500 k-points, light settings) to 18 s (1,014 k-points, spin-polarised) on 4 vCPUs (AMD EPYC), summing to 83 s.", "r²SCAN single point, 8 runs (spin-polarised): from 9 s (12 atoms, 300 k-points, light settings) to 26 s (24 atoms, 180 k-points, light settings) on 16 vCPUs, summing to 2.0 min.", "r²SCAN relaxation, 3 runs (spin-polarised): from 10 s (6 atoms, 500 k-points, 5 steps) to 26 s (12 atoms, 507 k-points, 4 steps) on 16 vCPUs, summing to 48 s.", "r²SCAN single point with band energies (12 atoms, 507 k-points, bands at 115 k-points, spin-polarised): 28 s on 16 vCPUs (AMD EPYC).", "Together these used 60 vCPU-minutes."]}}